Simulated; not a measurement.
{"reaction": "Al(dmap)3 → Al(dmap)2 + dmap", "what": "Loss of dmap from tris(1-dimethylamino-2-propoxo)aluminium as a radical, in the gas", "ligands": {"dmap": "1-dimethylamino-2-propoxo"}, "about": "Each species is calculated as one uncharged molecule in vacuum, in its lowest form found, whatever its form in a real solid, liquid or vapour. Molecules are chosen to fill series, and some have never been made.", "series": ["Loss of dmap from M(dmap)3 as a radical, in the gas", "Loss of X from AlX3 as a radical, in the gas"], "method": {"program": "The DFT code, in Gaussian basis sets, with all electrons and scalar relativity (X2C).", "structures": "Shapes, conformers and spins were searched with the learned potential OrbMol-v2. The lowest few of each spin were then relaxed in PBE0-D3(BJ), which also gave the harmonic vibrations. That used x2c-TZVPPall on C and H, and the energies' basis on other atoms.", "energies": "Single points on those structures, each with a search for lower electronic states, in x2c-TZVPPall (quadruple zeta from K on) with added diffuse functions, and with no counterpoise correction. Open shells are unrestricted, and so is a singlet where that lowers it. Each species has the spin that is lowest in ωB97M-V, which is the main method. ωB97M(2) is a double hybrid.", "thermal_terms": "An ideal gas at 1 bar, of rigid rotors with PBE0-D3(BJ)'s unscaled harmonic vibrations. The entropy of modes under about 100 cm⁻¹ is damped by Grimme's formula. Only one conformer counts, so entropies and free energies of floppy molecules are rough. All the methods share these terms, and the spin–orbit shift.", "charges_and_bond_orders": "Intrinsic charges and spin populations come from the DFT code's own form of intrinsic atomic orbitals, and bond orders are Wiberg–Mayer indices in similar orbitals.", "spin_orbit_coupling": "Only degenerate radicals' first-order lowering is counted, from their PBE0 orbitals, or for a free atom from the DFT code's built-in PBE atom."}, "check_against_measurements": "This reaction counts as unchecked, as the check had too few cases like it. On 36 measured main-group bond enthalpies (nearly all to H, halogens or alkyls, and none of them to Ga or In), ωB97M-V is off by a mean of 10 kJ/mol (3.1%), and passes the marks that were set beforehand.", "check_of_the_search": "Of 139 random reactions that were searched again, with 2.5 times the effort and other random starts, 0 of 263 species and 2 of 32 saddles came out over 4 kJ/mol lower. The largest fall in a barrier was 41 kJ/mol (13%). The reaction enthalpies moved by a mean of 0.1 kJ/mol (0.04%). That leaves out 1 whose repeat hadn't ended.", "products_less_reactants": {"enthalpy_at_298_K_kJ_per_mol": {"ωB97M-V": 528.5, "PBE0-D3(BJ)": 473.2, "r²SCAN-D4": 457.4, "ωB97M(2)": 512.9}, "agreement": "The 4 values agree on its sign. They span 71 kJ/mol, or 13% of ωB97M-V's.", "its_parts_kJ_per_mol": {"ωB97M-V electronic energy": 541.1, "spin–orbit shift": 0.0, "PBE0-D3(BJ) zero-point energy": -13.9, "heating to 298 K": 1.2}, "PBE0-D3(BJ)_entropy_at_298_K_J_per_mol_K": 221, "ωB97M-V_Gibbs_energy_at_1_bar_kJ_per_mol": {"298 K": 463, "500 K": 415, "700 K": 368}, "D3(BJ)_dispersion's_part_of_PBE0's_value_kJ_per_mol": 34.4}, "the_broken_bond_in_PBE0-D3(BJ)": {"ligand": "dmap", "binds": "by 1 of its 2 possible donor atoms", "distances_Å": {"Al–O": 1.735, "Al–N": 4.043}, "sum_of_those_bonds'_orders": 0.65, "relaxed_force_constant_N_per_m": 296, "ligand's_intrinsic_charge_e": -0.53, "ligand's_Bader_charge_e": -0.85, "electronic_energy_to_part_the_unrelaxed_fragments_kJ_per_mol": 525, "their_relaxation_afterwards_kJ_per_mol": {"the rest": -9, "the ligand": -31}}, "ceilings_on_the_rate": {"method": "A rough ceiling, as no path was searched: the equilibrium constant, times the rate at which the two products would rejoin if every collision of hard spheres 5 Å across did so, and at most kT/h. A barrier to rejoining, a change of spin or the need to line up makes the real rate lower, perhaps by powers of ten. It's the forward rate alone, in the high-pressure limit, so a small molecule at a reactor's pressure can be far slower, and a surface far faster. The rates aren't checked against measurements, and an error of 10 kJ/mol changes one 8-fold at 300 °C. The methods share their entropies, whose error can be tenfold too, and isn't in the spread.", "200 °C": {"log10_of_the_rate_per_s": {"ωB97M-V": -36.9, "PBE0-D3(BJ)": -30.8, "r²SCAN-D4": -29.1, "ωB97M(2)": -35.2}, "spread_across_methods_in_powers_of_ten": 7.8, "in_ωB97M-V": {"set_by": "the products' parting", "ΔH_kJ_per_mol": 527, "log10_of_the_prefactor_of_exp(−ΔH/RT)_per_s": 21.3}}, "300 °C": {"log10_of_the_rate_per_s": {"ωB97M-V": -26.7, "PBE0-D3(BJ)": -21.6, "r²SCAN-D4": -20.2, "ωB97M(2)": -25.3}, "spread_across_methods_in_powers_of_ten": 6.5, "in_ωB97M-V": {"set_by": "the products' parting", "ΔH_kJ_per_mol": 527, "log10_of_the_prefactor_of_exp(−ΔH/RT)_per_s": 21.3}}, "400 °C": {"log10_of_the_rate_per_s": {"ωB97M-V": -19.5, "PBE0-D3(BJ)": -15.2, "r²SCAN-D4": -14.0, "ωB97M(2)": -18.3}, "spread_across_methods_in_powers_of_ten": 5.5, "in_ωB97M-V": {"set_by": "the products' parting", "ΔH_kJ_per_mol": 526, "log10_of_the_prefactor_of_exp(−ΔH/RT)_per_s": 21.3}}}, "species": [{"species": "Al(dmap)3", "name": "tris(1-dimethylamino-2-propoxo)aluminium", "formula": "C15H36AlN3O3", "spin": "singlet", "starts_relaxed": {"by the learned potential": 40, "by DFT, until clearly higher": 3}, "in_PBE0-D3(BJ)": {"bonds_to_the_centre": [{"ligand": "dmap", "count": 1, "binds": "by 2 of its 2 possible donor atoms", "distances_Å": {"Al–O": 1.77, "Al–N": 2.11}, "sum_of_those_bonds'_orders": 0.96, "ligand's_intrinsic_charge_e": -0.35}, {"ligand": "dmap", "count": 1, "binds": "by 2 of its 2 possible donor atoms", "distances_Å": {"Al–O": 1.769, "Al–N": 2.132}, "sum_of_those_bonds'_orders": 0.93, "ligand's_intrinsic_charge_e": -0.35}, {"ligand": "dmap", "count": 1, "binds": "by 1 of its 2 possible donor atoms", "distances_Å": {"Al–O": 1.735, "Al–N": 4.043}, "sum_of_those_bonds'_orders": 0.65, "relaxed_force_constant_N_per_m": 296, "ligand's_intrinsic_charge_e": -0.53}], "angles_degrees": {"N–Al–N": [162], "N–Al–O": [83, 85, 88, 90, 98, 100], "O–Al–O": [111, 119, 130]}, "centre's_charge_e": {"intrinsic": 1.24, "Bader": 2.54}, "dipole_moment_D": 0.71, "highest_filled_level_eV": -6.14, "orbital_gap_eV": 5.93, "zero_point_energy_kJ_per_mol": 1368.1, "entropy_at_298_K_J_per_mol_K": 716, "strongest_harmonic_infrared_bands_[cm⁻¹,km/mol]": [[1183, 236], [1235, 149], [2933, 147], [2938, 252], [3018, 287]], "atoms_Å": "Al 0.000 0.000 0.000; O -1.479 0.429 -0.872; C -2.517 1.052 -0.190; C -3.867 0.524 -0.629; C -2.307 0.844 1.307; N -0.882 1.042 1.609; C -0.536 0.489 2.916; C -0.528 2.462 1.570; H -2.503 2.135 -0.404; H -3.927 -0.551 -0.448; H -4.005 0.698 -1.697; H -4.682 1.017 -0.092; H -2.539 -0.195 1.557; H -2.932 1.511 1.915; H -0.812 -0.562 2.936; H 0.540 0.574 3.063; H -1.056 1.028 3.717; H -1.105 3.018 2.319; H -0.736 2.873 0.584; H 0.537 2.566 1.760; O 1.489 0.925 0.238; C 2.605 0.642 -0.535; C 3.813 0.327 0.326; C 2.292 -0.536 -1.466; N 0.892 -0.437 -1.886; C 0.695 0.692 -2.796; C 0.424 -1.659 -2.526; H 2.855 1.518 -1.157; H 3.595 -0.529 0.968; H 4.050 1.181 0.962; H 4.691 0.098 -0.284; H 2.393 -1.468 -0.905; H 2.968 -0.571 -2.330; H 0.980 1.619 -2.302; H 1.300 0.565 -3.703; H -0.359 0.755 -3.054; H 0.946 -1.838 -3.474; H 0.593 -2.506 -1.866; H -0.645 -1.569 -2.719; O 0.119 -1.564 0.743; C -0.317 -2.870 0.679; C 0.876 -3.818 0.627; C -1.161 -3.236 1.897; N -2.427 -2.539 2.001; C -3.371 -2.975 0.999; C -2.989 -2.682 3.322; H -0.925 -3.043 -0.224; H 1.514 -3.589 -0.227; H 1.480 -3.699 1.530; H 0.562 -4.861 0.550; H -0.565 -2.989 2.780; H -1.320 -4.332 1.910; H -2.986 -2.780 -0.001; H -3.599 -4.053 1.079; H -4.306 -2.424 1.111; H -3.220 -3.731 3.579; H -3.915 -2.107 3.397; H -2.290 -2.300 4.069"}}, {"species": "Al(dmap)2", "name": "bis(1-dimethylamino-2-propoxo)aluminium", "formula": "C10H24AlN2O2", "spin": "doublet", "⟨S²⟩_in_ωB97M-V": 0.75, "starts_relaxed": {"by the learned potential": 32, "by DFT, until clearly higher": 2}, "in_PBE0-D3(BJ)": {"bonds_to_the_centre": [{"ligand": "dmap", "count": 2, "binds": "by 2 of its 2 possible donor atoms", "distances_Å": {"Al–O": 1.777, "Al–N": 2.14}, "sum_of_those_bonds'_orders": 0.97, "ligand's_intrinsic_charge_e": -0.36}], "angles_degrees": {"N–Al–N": [172], "N–Al–O": [85, 91], "O–Al–O": [114]}, "centre's_charge_e": {"intrinsic": 0.73, "Bader": 1.79}, "centre's_intrinsic_spin_population": 0.82, "dipole_moment_D": 0.39, "highest_filled_level_eV": -3.52, "orbital_gap_eV": 3.09, "zero_point_energy_kJ_per_mol": 912.6, "entropy_at_298_K_J_per_mol_K": 553, "strongest_harmonic_infrared_bands_[cm⁻¹,km/mol]": [[970, 110], [1181, 216], [2940, 148], [3020, 266], [3114, 103]], "atoms_Å": "Al 0.000 0.000 0.000; O 1.042 1.096 -0.935; C 1.999 0.554 -1.782; C 3.332 1.259 -1.625; C 2.148 -0.939 -1.488; N 0.821 -1.524 -1.258; C 0.917 -2.838 -0.630; C 0.057 -1.615 -2.500; H 1.680 0.675 -2.831; H 4.088 0.844 -2.297; H 3.219 2.320 -1.847; H 3.687 1.160 -0.596; H 2.711 -1.061 -0.560; H 2.677 -1.467 -2.293; H -0.088 -3.204 -0.416; H 1.455 -2.744 0.310; H 1.424 -3.553 -1.290; H 0.566 -2.265 -3.222; H -0.071 -0.625 -2.933; H -0.932 -2.016 -2.280; O 0.797 -0.701 1.425; C 0.934 0.074 2.569; C 2.332 -0.043 3.146; C 0.617 1.532 2.232; N -0.543 1.582 1.334; C -1.777 1.240 2.037; C -0.672 2.889 0.697; H 0.226 -0.270 3.341; H 3.068 0.292 2.411; H 2.545 -1.083 3.393; H 2.444 0.558 4.053; H 0.444 2.135 3.133; H 1.460 1.958 1.682; H -2.605 1.250 1.329; H -1.974 1.956 2.844; H -1.704 0.237 2.454; H -0.865 3.671 1.441; H 0.241 3.107 0.147; H -1.501 2.860 -0.011"}}, {"species": "dmap", "name": "1-dimethylamino-2-propoxyl radical", "formula": "C5H12NO", "smiles": "C[C@H]([O])CN(C)C", "spin": "doublet", "⟨S²⟩_in_ωB97M-V": 0.758}], "run_times": ["search over shapes, conformers and spins, with the learned potential OrbMol-v2, 3 runs (19 to 58 atoms): 47 to 1,039 s each on 4 vCPUs (AMD EPYC).", "PBE0-D3(BJ) relaxations and vibrations, in the DFT code (58 atoms): 712 s on 32 vCPUs (AMD EPYC).", "single points in four functionals, with PBE0's charges and bond orders, in the DFT code (58 atoms): 462 s on 32 vCPUs (AMD EPYC).", "PBE0-D3(BJ) relaxations and vibrations, in the DFT code (39 atoms): 722 s on 16 vCPUs (AMD EPYC).", "single points in four functionals, with PBE0's charges and bond orders, in the DFT code (39 atoms): 249 s on 16 vCPUs (AMD EPYC).", "PBE0-D3(BJ) relaxations and vibrations, in the DFT code (19 atoms): 68 s on 8 vCPUs (AMD EPYC).", "single points in four functionals, with PBE0's charges and bond orders, in the DFT code (19 atoms): 81 s on 8 vCPUs (AMD EPYC).", "PBE0-D3(BJ) single points of the two unrelaxed fragments, in the DFT code (39 atoms): 21 s on 16 vCPUs (AMD EPYC)."]}